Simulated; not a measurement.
{"formula": "Cu2ZnSnS4", "space_group": "I-4", "property": "piezoelectric response", "method": {"name": "r²SCAN, from the Berry phases and stresses of strained cells, the Born charges and the vibrations at Γ, at 0 K", "program": "dft", "known_error": "In our tests of r²SCAN on three crystals like wurtzite, d₃₃ was 2 to 20% from the measured one, and a soft crystal's coefficients, or those whose electrons' and atoms' parts largely cancel, can be much further off."}, "notes": ["The coefficients are the independent ones of one domain, in Voigt's notation, with x along a and y in the plane of a and b. e is for a held strain, and d for a free crystal.", "The values leave out spin–orbit coupling.", "The remaining notes are on the crystal's structure and ground state.", "r²SCAN puts Cu's and Ag's filled d levels too high, so such a compound's gap is typically 0.6 to 1.1 eV too narrow, and can close."], "caution": "Some of these results are doubtful; see the notes after them.", "values": {"largest_longitudinal_e_C_per_m2": 0.21, "largest_longitudinal_d_pC_per_N": 2.4, "largest_shear_d_pC_per_N": 5.0, "size_of_hydrostatic_d_pC_per_N": 0.0, "largest_longitudinal_g_mV_m_per_N": 23.1, "largest_thickness_coupling_k2_percent": 0.3, "largest_shear_thickness_coupling_k2_percent": 0.8, "largest_clamped_film_e31f_C_per_m2": 0.21, "largest_harvesting_figure_GPa": 0.4, "e_C_per_m2": {"e14": -0.17, "e15": -0.04, "e31": -0.03, "e36": -0.21}, "d_pC_per_N": {"d14": -3.7, "d15": -0.9, "d31": -0.8, "d36": -4.8}, "elastic_constants_GPa": {"C11": 102, "C12": 64.0, "C13": 64.7, "C33": 104, "C44": 45.0, "C66": 44.4, "C16": -0.2}}, "structure": {"cell": {"a": 5.414, "c": 10.821}, "sites": [["Cu", "2a", 0, 0, 0], ["Cu", "2c", 0, 0.5, 0.25], ["Zn", "2b", 0, 0, 0.5], ["Sn", "2d", 0, 0.5, 0.75], ["S", "8g", 0.2423, 0.2642, 0.3791]], "relaxed_in": "r²SCAN", "starting_structure": "a measured one from the Crystallography Open Database"}, "ground_state": {"method": "r²SCAN", "program": "dft", "energy_above_hull_meV_per_atom": 2, "magnetic_order": "none"}, "notes_on_the_results": {"notes": ["The longitudinal e is largest in size along (x, y, z) = (0.63, 0.52, 0.58), at −0.21 C/m². Of that, +0.66 comes from the electrons with the atoms held, and −0.87 from the atoms' shifts.", "A plate's most nearly longitudinal thickness vibration has a coupling k² of up to 0.3%, with the plate's normal along (x, y, z) = (0.64, 0.51, 0.57). Along it, the static permittivity with the cell held is 11.8, and the stiffness against stretching is 136 GPa. A shear thickness vibration's k² is up to 0.8%, with the normal along (x, y, z) = (0.08, 0.71, 0.70).", "In a film that its substrate holds in the plane, the transverse coefficient e₃₁,f, which is the charge on its faces for a stretch in the plane, is up to 0.21 C/m² in size, with the film's normal along c. The harvesting figure e₃₁,f²/ε is up to 0.4 GPa, with the normal along c, where the film's relative permittivity is 12.1.", "In size, the largest longitudinal d is 2.4 pC/N, along (x, y, z) = (0.65, 0.50, 0.58). The largest voltage coefficient g of a plate with electrodes on its faces, which is d over the free crystal's permittivity, both along its normal, is 23.1 mV m/N, along (x, y, z) = (0.65, 0.50, 0.57). The largest shear coefficient of any cut is 5.0 pC/N in size, with the field along c, and the shear in the plane normal to the field. The crystal isn't polar, so an equal pressure on all sides gives no polarisation.", "The electrons' and the atoms' parts largely cancel, so e and the figures that follow from it are rough."]}, "run_times": {"this_property": ["r²SCAN DFPT Γ-point phonons, permittivity and Born charges with their ground state (8 atoms, 245 k-points): 17 min on 16 vCPUs (AMD EPYC).", "r²SCAN single point with Berry-phase polarisation (8 atoms, 9×9×9 k-mesh): 52 s on 4 vCPUs (AMD EPYC).", "r²SCAN single point with Berry-phase polarisation, 4 runs (8 atoms, 9×9×9 k-mesh): 28 s to 1.9 min each on 16 vCPUs (AMD EPYC), summing to 4.2 min.", "Together these used 5.6 vCPU-hours."]}}